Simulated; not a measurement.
{"series": "N going under Ru(10-10)", "what_changes": "the coverage", "about": "These values are gathered from the members' own records, and the series may have further members that aren't given here. A pair of members is compared in the methods that have both. The methods disagree on it if two put it in opposite orders, each by more than any stated margin, and it's otherwise too close to tell if one is within that margin. Signs are counted likewise. A percentage is null where the mean size is within the margin. Agreement between methods doesn't show that they're right.", "quantities": [{"quantity": "the shallow state's energy over that on the face, in eV"}, {"quantity": "the deep state's energy over that on the face, in eV"}, {"quantity": "the barrier from the face to the shallow state, in eV"}, {"quantity": "the barrier from the shallow state to the deep state, in eV", "methods_and_checks": ["Plane-wave PAW DFT in VASP 6.6.1, with its usual datasets at 450 eV. rev-vdW-DF2 made the structures, from the proposals of the learned potential PET-MAD. RPBE, BEEF-vdW and r²SCAN+rVV10 are single points on those, with all lengths scaled to each one's own lattice. The face is an ideal one, in a small cell with no other defect, and energies are electronic unless they say otherwise. The shallow zone is the first 2 to 3 Å under the face, and the deep one the next as many. The values are for one atom going under, while any others stay on the face. Our check against measurements, mostly quoted ones, had only lone atoms in pure metals, with no halogen and only two on a lattice site. It added the interstitials' zero-point energies. For the deepest H's energy against the enthalpy of solution in the bulk, in 14 cases (H), rev-vdW-DF2 was off by a mean 0.11 eV (24% of their mean size), and by 21% in the changes between them, which met our mark. The first figure is 42% in RPBE, 52% in BEEF-vdW and 23% in r²SCAN+rVV10. For the face's state against the deepest, beside the enthalpy of segregation, in 15 cases (C, S, Si and H), rev-vdW-DF2 was off by a mean 0.29 eV (23% of their mean size), and by 56% in the changes between them, which missed our mark. The first figure is 25% in RPBE, 25% in BEEF-vdW and 30% in r²SCAN+rVV10. Those on a lattice site were off by 0.70 eV (50%) and 0.75 eV (79%), against measurements that we had marked beforehand as weak. For the barriers against measured ones, most of which are of diffusion in the bulk and were set beside the inner hop's, in 15 cases (C, H, N and O), rev-vdW-DF2 was off by a mean 0.24 eV (18% of their mean size), and by 34% in the changes between them, which missed our mark. The first figure is 17% in RPBE, 19% in BEEF-vdW and 19% in r²SCAN+rVV10."], "members": [{"member": "1.4 on each nm²", "rev-vdW-DF2": 2.22, "RPBE": 2.1, "BEEF-vdW": 2.15, "r²SCAN+rVV10": 2.32}, {"member": "4.3 on each nm²", "rev-vdW-DF2": 2.19, "RPBE": 2.07, "BEEF-vdW": 2.11, "r²SCAN+rVV10": 2.29}], "agreement": {"margin": 0.05, "all methods": {"on_each_member's_sign": {"agree": 2, "disagree": 0}, "on_each_pair's_order": {"agree": 0, "disagree": 0, "too_close_to_tell": 1}}, "RPBE against rev-vdW-DF2": {"on_each_member's_sign": {"agree": 2, "disagree": 0}, "on_each_pair's_order": {"agree": 0, "disagree": 0, "too_close_to_tell": 1}, "mean_difference": -0.12, "mean_absolute_difference_as_percent_of_the_mean_size": 5.4, "mean_absolute_difference_in_changes_between_members_as_percent_of_their_mean_size": null}, "BEEF-vdW against rev-vdW-DF2": {"on_each_member's_sign": {"agree": 2, "disagree": 0}, "on_each_pair's_order": {"agree": 0, "disagree": 0, "too_close_to_tell": 1}, "mean_difference": -0.075, "mean_absolute_difference_as_percent_of_the_mean_size": 3.4, "mean_absolute_difference_in_changes_between_members_as_percent_of_their_mean_size": null}, "r²SCAN+rVV10 against rev-vdW-DF2": {"on_each_member's_sign": {"agree": 2, "disagree": 0}, "on_each_pair's_order": {"agree": 0, "disagree": 0, "too_close_to_tell": 1}, "mean_difference": 0.1, "mean_absolute_difference_as_percent_of_the_mean_size": 4.5, "mean_absolute_difference_in_changes_between_members_as_percent_of_their_mean_size": null}}}]}